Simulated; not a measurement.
{"material": "AlN with Lu on 25% of the cation sites, stress-free", "wanted": "its permittivity, stiffness and piezoelectric constants", "series": ["AlN with 12 X on cation sites, in a cell of 48 formula units, stress-free: the element X changes", "AlN with n Lu on cation sites, in a cell of 48 formula units, stress-free: the number n changes"], "method": "Plane-wave PAW DFT in our DFT code, at 0 K, in a neutral periodic cell of 48 formula units, Al36Lu12N48, with a smooth cutoff centred at 570 eV (510 in HSE06). Structures were searched with the learned potential PET-MAD, and relaxed on the forces of r²SCAN+rVV10. The cations are in one fixed quasi-random arrangement. The cell's a and c are relaxed, and it keeps its hexagonal shape. Values in r²SCAN, PBEsol, LDA and HSE06 are each relaxed again in that functional, on its own lattice. Gaps are between the last filled and the first empty level on four k-points that include Γ, after a search for lower electronic states. Optical permittivities and Born charges are by perturbation theory, on k-points that our DFT code refines. The ions' harmonic response, the stiffness and the Berry phases are by finite differences on the k-point (¼, ¼, ¼), and in HSE06 on those four points.", "definitions": "Permittivities are relative and at fixed strain, stiffnesses are at fixed field, and piezoelectric constants are the proper ones. All are those of one domain, with no part from moving walls, hopping defects or a change of phase. Axis 3 is c, from a cation to the anion that it bonds along c, and the tensors are averaged about it. d33f = e33/C33 and e31f = e31 − e33·C13/C33 are a clamped film's, kt² = e33²/(e33² + ε₀·ε33·C33), and the sound speed is the longitudinal one at open circuit. The effective polar frequency is that at which one vibration with all the Born charges' strength would give the ions' part of the permittivity. The shifts are means along axis 3, for a field or a strain along it, and linearity is tested only there. Coordinations are Hoppe's effective ones.", "known_errors": ["Mean errors of r²SCAN+rVV10 against measurements at room temperature, with marks that were set beforehand: undoped wurtzites' stiffness, 5% on 15 values (mark 10%); undoped wurtzites' piezoelectric constants, 17% on 6 values (mark 20%); undoped wurtzites' static permittivity, 8% on 5 values (mark 15%); AlScN's stiffness, 5% on 14 values (mark 10%) and 8% on 6 changes with doping (mark 50%); AlScN's piezoelectric constants e, 10% on 11 values (mark 20%) and 22% on 2 changes with doping (mark 50%); AlScN's piezoelectric constants d, 13% on 7 values (mark 30%); d33 in wurtzite alloys other than AlScN, 57% on 4 values (mark 30%), which misses; their gain in d33, 37% on 6 changes with doping (mark 50%); AlN alloys' coupling, 36% on 7 values (mark 30%) and 65% on 2 changes with doping (mark 50%), which misses; AlN alloys' sound speed, 6% on 5 values (mark 7%) and 20% on 3 changes with doping (mark 50%); AlN alloys' static permittivity, 19% on 8 values (mark 20%); wurtzites' optical permittivity, 12% on 11 values (mark 10%) and 37% on 5 changes with doping (mark 50%), which misses.", "For AlN and its alloys alone, the sizes were off by these amounts: static permittivity −35 to +15% (9 values); constants e −13 to +24% (14 values); constants d −22 to +28% (9 values); coupling −4 to +94% (7 values); stiffness −16 to +14% (19 values); optical permittivity −6 to −3% (3 values).", "Most alloys' measured values are films' or resonators', and laboratories differ by up to about half, so that error may not all be the method's. Strained films, GaN's piezoelectric constants and hosts other than AlN, GaN and ZnO weren't checked against measurements.", "Against denser k-meshes, in three alloys, the semilocal permittivities, stiffnesses and e33 moved by 0.2% at most, and the shears' e by under 2%.", "In 8 polar cells VASP, along our DFT code's patterns of shifts, differed on average by 12.6% in the ions' part of ε33, 1.2% in e33 and 0.3% in C33.", "In 12 nitride alloys, the standard deviation between two or three quasi-random arrangements was 0 to 8% in e33, 1 to 12% in d33f and 0 to 5% in ε33."], "phases": {"wurtzite": {"static_permittivity_33": {"r²SCAN+rVV10": 11.44, "r²SCAN": 11.48, "PBEsol": 12.17, "LDA": 11.91, "HSE06": 11.51}, "static_permittivity_11": {"r²SCAN+rVV10": 8.97, "r²SCAN": 9.01, "PBEsol": 9.51, "LDA": 9.32, "HSE06": 8.9}, "optical_permittivity_33": {"r²SCAN+rVV10": 5.0, "r²SCAN": 4.98, "PBEsol": 5.48, "LDA": 5.41, "HSE06": 4.81}, "optical_permittivity_11": {"r²SCAN+rVV10": 4.83, "r²SCAN": 4.81, "PBEsol": 5.27, "LDA": 5.21, "HSE06": 4.64}, "e33_C_per_m2": {"r²SCAN+rVV10": 2.01, "r²SCAN": 1.94, "PBEsol": 2.09, "LDA": 2.18, "HSE06": 2.02}, "e31_C_per_m2": {"r²SCAN+rVV10": -0.72, "r²SCAN": -0.69, "PBEsol": -0.73, "LDA": -0.76, "HSE06": -0.72}, "e15_C_per_m2": {"r²SCAN+rVV10": -0.32, "r²SCAN": -0.3, "PBEsol": -0.32, "LDA": -0.34, "HSE06": -0.32}, "d33_pm_per_V": {"r²SCAN+rVV10": 12.5, "r²SCAN": 11.9, "PBEsol": 14.9, "LDA": 15.1, "HSE06": 12.8}, "d31_pm_per_V": {"r²SCAN+rVV10": -5.1, "r²SCAN": -4.8, "PBEsol": -6.0, "LDA": -6.1, "HSE06": -5.2}, "d15_pm_per_V": {"r²SCAN+rVV10": -3.3, "r²SCAN": -3.1, "PBEsol": -3.6, "LDA": -3.6, "HSE06": -3.3}, "d33f_pm_per_V": {"r²SCAN+rVV10": 7.67, "r²SCAN": 7.43, "PBEsol": 8.76, "LDA": 8.76, "HSE06": 7.81}, "e31f_C_per_m2": {"r²SCAN+rVV10": -1.68, "r²SCAN": -1.6, "PBEsol": -1.81, "LDA": -1.9, "HSE06": -1.69}, "thickness_coupling_kt2_percent": {"r²SCAN+rVV10": 13.2, "r²SCAN": 12.4, "PBEsol": 14.5, "LDA": 15.3, "HSE06": 13.4}, "C33_GPa": {"r²SCAN+rVV10": 262, "r²SCAN": 262, "PBEsol": 239, "LDA": 249, "HSE06": 258}, "C11_GPa": {"r²SCAN+rVV10": 309, "r²SCAN": 308, "PBEsol": 291, "LDA": 305, "HSE06": 306}, "C12_GPa": {"r²SCAN+rVV10": 140, "r²SCAN": 137, "PBEsol": 136, "LDA": 145, "HSE06": 138}, "C13_GPa": {"r²SCAN+rVV10": 125, "r²SCAN": 122, "PBEsol": 122, "LDA": 130, "HSE06": 123}, "C44_GPa": {"r²SCAN+rVV10": 97, "r²SCAN": 97, "PBEsol": 90, "LDA": 93, "HSE06": 97}, "sound_speed_along_c_km_per_s": {"r²SCAN+rVV10": 7.37, "r²SCAN": 7.36, "PBEsol": 7.11, "LDA": 7.2, "HSE06": 7.35}, "gap_eV": {"r²SCAN+rVV10": 3.75, "r²SCAN": 3.77, "PBEsol": 3.17, "LDA": 3.29, "HSE06": 4.46}, "lattice_constants_A": {"r²SCAN+rVV10": [3.259, 5.076], "r²SCAN": [3.263, 5.088], "PBEsol": [3.265, 5.074], "LDA": [3.239, 5.028], "HSE06": [3.266, 5.08]}, "what_explains_them_in_r²SCAN+rVV10": {"c_over_a": 1.558, "mean_u": 0.3897, "least_and_most_buckling_of_a_column_A": [0.26, 0.68], "volume_per_cation_site_A3": 23.34, "density_g_per_cm3": 5.548, "by_element": {"Al": {"coordination": 4.0, "bond_A": 1.909, "bader_charge_e": 2.49, "born_charge_11_33_e": [2.61, 2.72], "shift_against_N_pm_per_MV_per_cm": 0.25, "shift_against_N_pm_per_percent_of_strain": 0.9}, "Lu": {"coordination": 4.0, "bond_A": 2.163, "bader_charge_e": 1.93, "born_charge_11_33_e": [2.85, 3.17], "shift_against_N_pm_per_MV_per_cm": 0.4, "shift_against_N_pm_per_percent_of_strain": 2.29}, "N": {"coordination": 3.7, "bond_A": 1.941, "bader_charge_e": -2.35, "born_charge_11_33_e": [-2.67, -2.83]}}, "largest_shear_stress_that_the_held_shape_leaves_GPa": 1.4, "effective_polar_frequency_11_33_per_cm": [602, 510], "ions'_part_of_the_permittivity_33": {"linear": 6.44, "between fields of ±1 MV/cm": 6.43}, "with_the_ions_clamped": {"e33_C_per_m2": -0.48, "C33_GPa": 393}, "ions'_part_of_e33_C_per_m2": {"linear": 2.48, "between strains of ±0.5%": 2.48}}}}, "changes": {"from": "AlN, stress-free", "the wurtzite phase's static permittivity along c": {"r²SCAN+rVV10": 2.29, "r²SCAN": 2.31, "PBEsol": 2.38, "LDA": 2.38, "HSE06": 2.36, "methods_agree_on_the_sign": "yes"}, "the wurtzite phase's e33, in C/m²": {"r²SCAN+rVV10": 0.5, "r²SCAN": 0.48, "PBEsol": 0.5, "LDA": 0.54, "HSE06": 0.49, "methods_agree_on_the_sign": "yes"}, "the wurtzite phase's d33 with its plane clamped, in pm/V": {"r²SCAN+rVV10": 3.75, "r²SCAN": 3.62, "PBEsol": 4.28, "LDA": 4.33, "HSE06": 3.79, "methods_agree_on_the_sign": "yes"}, "the wurtzite phase's thickness coupling kt², in %": {"r²SCAN+rVV10": 6.4, "r²SCAN": 6.0, "PBEsol": 6.9, "LDA": 7.4, "HSE06": 6.3, "methods_agree_on_the_sign": "yes"}, "the wurtzite phase's C33, in GPa": {"r²SCAN+rVV10": -122, "r²SCAN": -122, "PBEsol": -115, "LDA": -122, "HSE06": -123, "methods_agree_on_the_sign": "yes"}}, "r²SCAN+rVV10_structure_of_the_wurtzite_phase": {"cell_A": [[9.776, 0.0, 0.0], [0.0, 11.288, 0.0], [0.0, 0.0, 10.152]], "fractional_positions": {"Al": "0.9991 0.0057 0.9984; 0.1587 0.2526 0.0029; 0.9972 0.1621 0.2503; 0.1600 0.4120 0.2457; 0.9907 0.0023 0.5027; 0.1468 0.2553 0.4995; 0.9920 0.1698 0.7510; 0.1533 0.4155 0.7534; 0.9990 0.4992 0.9961; 0.0027 0.6725 0.2552; 0.1522 0.9214 0.2612; 0.9920 0.4980 0.5053; 0.1511 0.7545 0.5065; 0.9868 0.6634 0.7454; 0.1550 0.9201 0.7461; 0.3271 0.1762 0.2666; 0.5060 0.4075 0.2614; 0.5124 0.2474 0.4957; 0.3323 0.4943 0.0085; 0.5036 0.7481 0.9959; 0.5109 0.9230 0.2616; 0.5146 0.7513 0.5081; 0.5078 0.9111 0.7439; 0.8373 0.2471 0.9970; 0.6729 0.1588 0.2624; 0.6780 0.9962 0.5047; 0.8342 0.2495 0.5061; 0.6780 0.1630 0.7435; 0.8393 0.4167 0.7531; 0.6663 0.5026 0.9967; 0.8379 0.7474 0.9965; 0.8409 0.9193 0.2545; 0.6803 0.5025 0.5084; 0.8344 0.7507 0.5039; 0.6803 0.6716 0.7534; 0.8426 0.9144 0.7469", "Lu": "0.1479 0.7513 0.9923; 0.3318 0.9984 0.0107; 0.5066 0.2554 0.0093; 0.3326 0.9941 0.4821; 0.3247 0.1650 0.7344; 0.5073 0.4167 0.7373; 0.3328 0.6731 0.2429; 0.3242 0.4940 0.4826; 0.3314 0.6714 0.7425; 0.6763 0.9931 0.9926; 0.8400 0.4122 0.2430; 0.6706 0.6720 0.2411", "N": "0.9997 0.0037 0.1899; 0.1592 0.2477 0.1938; 0.9931 0.1636 0.4397; 0.1337 0.4091 0.4296; 0.9962 0.0079 0.6897; 0.1374 0.2603 0.6856; 0.9988 0.1691 0.9411; 0.1631 0.4165 0.9454; 0.0200 0.5160 0.1816; 0.1512 0.7660 0.2034; 0.9952 0.6625 0.4452; 0.1375 0.9111 0.4447; 0.9975 0.5008 0.6936; 0.1384 0.7583 0.6969; 0.9752 0.6505 0.9287; 0.1513 0.9312 0.9304; 0.3307 0.0051 0.2363; 0.5034 0.2415 0.2246; 0.3261 0.1915 0.4564; 0.5253 0.4123 0.4517; 0.3324 0.9753 0.6972; 0.5203 0.2349 0.6814; 0.3194 0.1784 0.9475; 0.4993 0.4342 0.9467; 0.3353 0.4762 0.2063; 0.5014 0.7771 0.1790; 0.3323 0.6899 0.4661; 0.5278 0.9074 0.4450; 0.3108 0.4886 0.6907; 0.5259 0.7518 0.6917; 0.3412 0.6579 0.9671; 0.4994 0.9001 0.9265; 0.6724 0.9997 0.2078; 0.8319 0.2291 0.1854; 0.6757 0.1606 0.4491; 0.8329 0.4137 0.4565; 0.6760 0.9968 0.6967; 0.8340 0.2526 0.6933; 0.6839 0.1726 0.9277; 0.8339 0.4135 0.9496; 0.6507 0.4897 0.1822; 0.8545 0.7616 0.1846; 0.6727 0.6639 0.4535; 0.8361 0.9139 0.4441; 0.6925 0.5128 0.6957; 0.8353 0.7541 0.6901; 0.6710 0.6684 0.9492; 0.8582 0.9044 0.9333"}}, "run_times": ["one phase's search with PET-MAD, and its r²SCAN+rVV10 relaxations in our DFT code (96 atoms): 282 s on 4 vCPUs (AMD EPYC).", "one phase's search with PET-MAD, and its r²SCAN+rVV10 relaxations in our DFT code (96 atoms): 211 s on 8 vCPUs (AMD EPYC).", "r²SCAN+rVV10 relaxations and responses to fields and strains, for 1 phase, in our DFT code (96 atoms): 1,107 s on 8 vCPUs (AMD EPYC).", "the phases relaxed again in r²SCAN, in our DFT code, with steps from PET-MAD (96 atoms): 52 s on 4 vCPUs (AMD EPYC).", "r²SCAN relaxations and responses to fields and strains, for 1 phase, in our DFT code (96 atoms): 1,085 s on 8 vCPUs (AMD EPYC).", "the phases relaxed again in PBEsol, in our DFT code, with steps from PET-MAD (96 atoms): 39 s on 4 vCPUs (AMD EPYC).", "PBEsol relaxations and responses to fields and strains, for 1 phase, in our DFT code (96 atoms): 588 s on 8 vCPUs (AMD EPYC).", "the phases relaxed again in LDA, in our DFT code, with steps from PET-MAD (96 atoms): 47 s on 4 vCPUs (AMD EPYC).", "LDA relaxations and responses to fields and strains, for 1 phase, in our DFT code (96 atoms): 413 s on 8 vCPUs (AMD EPYC).", "HSE06 relaxations and responses to fields and strains, for 1 phase, in our DFT code (96 atoms): 176 s on one H200."]}